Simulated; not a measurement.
{"formula": "SrZnSi", "space_group": "P6_3/mmc", "property": "optical response and colour of a metal", "method": {"name": "r²SCAN", "program": "dft", "known_error": "In our tests on 21 metals, its reflectance near 633 nm missed the measured one by 4 percentage points in the median, but by 19 to 28 in copper, TiN and AuAl₂, and in an earlier test by 38 in VN."}, "notes": ["The spectrum is that of independent particles, without local fields or spin–orbit coupling. The free electrons' damping isn't calculated, but taken as 0.1 eV. The transitions between bands are smeared by 0.1 eV, and their lifetimes, which would smooth peaks and dips, are left out.", "A reflectance is a flat surface's at normal incidence, and the colour is that of its mirror reflection in daylight. They and ε are means over polarisations. The film is free-standing and has that mean ε, and the sunlight is AM1.5G. The sphere is far smaller than the wavelength, and a value for a range is a mean over photon energy. The dip is the lowest clear local minimum from 390 to 750 nm, and its place is only rough.", "The lowest plasmon is taken as the first energy at which ε₁ rises through zero with an ε₂ under 2, or under 5 if that zero is sharp. The strongest peak of energy loss can lie far higher. Over 8 eV ε₁ often grazes zero, so the plasmon can be many eV wide, and another zero could have counted. Its energy hasn't been tested against measurement."], "caution": "The crystal's structure or ground state is in some doubt; see the notes after the results.", "structure": {"cell": {"a": 4.274, "c": 9.037}, "sites": [["Sr", "2a", 0, 0, 0], ["Zn", "2c", "1/3", "2/3", 0.25], ["Si", "2d", "1/3", "2/3", 0.75]], "relaxed_in": "r²SCAN", "starting_structure": "a calculated one from the Materials Project"}, "values": {"unscreened_plasma_energy_of_free_electrons_eV": 1.77, "least_unscreened_plasma_energy_over_polarisations_eV": 0.95, "polarisation_of_plasmon_and_onset": "across c", "lowest_plasmon_eV": 12.08, "interband_onset_eV": null, "reflectance_percent": {"450 nm": 35, "550 nm": 49, "633 nm": 50, "650 nm": 50}, "permittivity_at_633_nm": {"ε1": 6.9, "ε2": 21}, "dip_in_reflectance": {"wavelength_nm": 410, "reflectance_percent": 32}, "interband_ε2": {"0.5 eV": 5.4, "0.75 eV": 0.34, "1 eV": 0.75, "1.25 eV": 19, "1.5 eV": 14, "2 eV": 20, "3 eV": 8.0, "5 eV": 6.4}, "colour_CIELAB": {"L*": 75, "a*": -4, "b*": 13, "C*": 14}, "sunlight_absorbed_by_an_opaque_piece_percent": 56, "daylight_through_a_10_nm_film_percent": 26, "width_of_hyperbolic_range_eV": 0.0, "absorption_of_a_small_sphere_in_water_um2_per_um3": {"400 to 700 nm": 16, "700 to 1350 nm": 2.9}, "mean_interband_ε2_from_800_to_2500_nm": 7.8}, "ground_state": {"method": "r²SCAN", "program": "dft", "energy_above_hull_meV_per_atom": 0, "magnetic_order": "none"}, "notes_on_the_results": {"notes": ["The free electrons' plasma energy is 1.77 eV (2.1 across c and 0.9 along c). The plasmon is given for light polarised across c, where the crystal conducts best. That polarisation's ε₁ first rises through zero at 0.56 eV, but with an ε₂ of 7.9 that is too damped to count as a plasmon. The lowest zero that is sharp, or has little loss, is the plasmon at 12.08 eV.", "Up to 8 eV, the mean ε₂ of the transitions between bands has local peaks of 21 at 1.4 eV, 22 at 1.9 eV and 15 at 3.5 eV. For light polarised across c, the ε₂ of the transitions between bands is already over 1 at 0.3 eV, the lowest energy that is looked at, so no onset is given. But it falls under 1 higher up. Counting only energies below 5 eV, it stays there longest from 0.71 eV, and that stretch ends at 1.00 eV. A clear window, in which it stays under 1 just above the plasmon, is looked for only where the plasmon lies under 5 eV.", "At 633 nm, depending on the polarisation, it reflects 53% across c and 45% along c, a contrast of 8 points.", "Between 0.5 and 5 eV, a small sphere of it in water absorbs with its most prominent peak at 2.65 eV, where its cross-section for each volume is 23 μm² per μm³ and ε is 2.3 + 5.6i for the polarisation that absorbs most. By 5 eV that cross-section has risen further, to 82. The sphere's plasmon needs ε₁ near −3.5 and a small ε₂.", "From 3.51 eV to 5.44 eV, ε₁ is negative for one polarisation and positive for another, and that is the widest of several such stretches. But to count as hyperbolic it has to be larger in size than ε₂ in both, and no such range is 0.05 eV wide. Within that stretch it comes nearest at 4.34 eV, where ε is −5.2 + 8.5i across c and 5.1 + 8.2i along c.", "The remaining notes are on the crystal's structure and ground state.", "Learned potentials relaxed some other structures of this formula and put them higher, and DFT didn't calculate them, so one may still be lower."]}, "run_times": {"this_property": ["r²SCAN single point with independent-particle optics (6 atoms, 500 k-points, 51 empty bands): 8.8 min on 4 vCPUs (Intel Xeon)."]}}